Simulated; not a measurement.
{"formula": "SrZrBi", "space_group": "P4/nmm", "property": "orbital make-up of the electronic states", "method": {"name": "r²SCAN+rVV10, with Löwdin's projections of the states", "program": "our DFT code", "known_error": "In our tests on 61 crystals, our DFT code and VASP agreed within 0.05 eV on a centre and 1 point on a share nine times in ten, but another choice of orbitals often changes a share by 10 to 60% of itself, and typically moves a centre by 0.1 eV, or by 0.3 for an early metal's d and 0.7 for a metal's p."}, "notes": ["Our DFT code projects the states on free atoms' orbitals, made orthogonal by Löwdin's method, and our own script averages over energy, so counts and shares are approximate.", "A shell's centre is the mean energy of the middle 80% of its filled states, over all its element's atoms, and its marks are the means around their 10% and 90% points. Its count includes its share of the bonds, so a formally empty shell has one too.", "Energies are from the Fermi level, and states are counted down to −17 eV. A shell may have gaps between its marks, so its centre is a mean and needn't be a level. Weight in a distant band can pull a mark far out, and the centre too.", "Densities of states are of both spins, and are converged to about 5%, except beside narrow peaks and in dips. Those at the Fermi level are averaged over about 0.1 eV, so beside a steep edge they take in its tail.", "The rest of the states lies in shells that aren't named, such as most elements' outer s, or in no orbital, as between the atoms. Most metals' empty p shells aren't projected on, so their neighbours' counts and shares take in part of that weight.", "The empty d shell of Sr is projected on for the shares, and not for the counts.", "The d shell of Sr is wide enough to take in part of the neighbours' states, so its weight at the Fermi level can be too high.", "These states are calculated without spin–orbit coupling, which would split Bi 6p."], "caution": "The crystal's structure or ground state is in some doubt; see the notes after the results.", "values": {"filled_shells": {"Zr 4d": {"electrons_per_atom": 3.2, "centre_eV": -1.22, "lower_mark_eV": -3.7, "upper_mark_eV": -0.3}, "Bi 6s": {"electrons_per_atom": 1.7, "centre_eV": -11.27, "lower_mark_eV": -11.5, "upper_mark_eV": -10.4}, "Bi 6p": {"electrons_per_atom": 4.3, "centre_eV": -2.87, "lower_mark_eV": -4.0, "upper_mark_eV": -1.6}}, "states_at_the_fermi_level_per_eV_per_atom": 0.33, "mean_states_per_eV_per_atom_in_ranges_from_the_fermi_level": {"−1.5 to 0 eV": 0.68, "−0.3 to 0 eV": 0.37, "0 to 0.3 eV": 0.34, "0 to 1.5 eV": 0.67}, "shares_at_the_fermi_level_percent": {"Zr 4d": 75, "Sr 4d": 15, "Bi 6p": 3, "the rest": 7}, "states_at_the_fermi_level_per_eV_per_atom_of_its_element": {"Sr 4d": 0.15, "Zr 4d": 0.74, "Bi 6s": 0.003, "Bi 6p": 0.032}}, "structure": {"origin_choice": 2, "cell": {"a": 4.527, "c": 8.867}, "sites": [["Sr", "2c", 0.25, 0.25, 0.3425], ["Zr", "2a", 0.75, 0.25, 0], ["Bi", "2c", 0.25, 0.25, 0.7547]], "relaxed_in": "r²SCAN+rVV10", "starting_structure": "a calculated one from the Alexandria database"}, "ground_state": {"method": "r²SCAN+rVV10", "program": "our DFT code", "energy_above_hull_meV_per_atom": 86, "magnetic_order": "antiferromagnetic", "kind_of_order_is_decided_in_this_method": false}, "notes_on_the_results": {"notes": ["Within 1.5 eV of the Fermi level the density of states, per eV and atom and averaged over about 0.1 eV, is highest (1.97) at −0.65 eV. It stays above half of that from −0.88 to −0.48 eV. Within 1.5 eV of the Fermi level it is lowest (0.056) at −1.25 eV.", "The remaining notes are on the crystal's structure and ground state.", "The magnetic order is undecided, since the lowest states are too close to rank with confidence. Only some starts reach its moments, and DFT often gives such a metal moments that the real one lacks, so this one's may not be real."]}, "run_times": {"this_property": ["Our DFT code, r²SCAN+rVV10 single point with density of states, 2 runs (12 atoms, 128 k-points, 960-point k-mesh for the density of states, spin-polarised): 2.6 to 3.1 min each on 16 vCPUs (AMD EPYC).", "Of these, the runs added for the analysis of the shells (methods run: r²SCAN+rVV10) used 41 vCPU-minutes.", "Of these, the runs added for the analysis of the Fermi level (methods run: r²SCAN+rVV10) used 50 vCPU-minutes.", "A calculation may also rest on runs that weren't added for it."]}}